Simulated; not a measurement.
{"formula": "Hf2TiZn5", "space_group": "I4/mmm", "property": "relaxed structure and formation energy", "method": {"name": "r²SCAN", "program": "dft", "known_error": "On alloys and other crystals with few anions or none in our tests, it missed measured formation enthalpies by 0.05 eV per atom and volumes by 1.5% on average. Its competing phases and elements may have used any of our builds. Put on one zero, their energies agreed within 0.13 meV per atom in nine of ten, but about one magnetic run in fifty ended in another state."}, "notes": ["A learned potential took the relaxation's first steps, and DFT finished it. No distortion of lower symmetry was looked for, except any that an order of spins or orbitals brings, so the crystal may be unstable against one.", "The values with spin–orbit coupling rest on a further run, with no atom moved. All the others leave it out.", "The hull is built from a list of measured and predicted phases of these elements, in the same method. Most of those were relaxed by a learned potential and then loosely by DFT, which in a few left the potential's cell as it was.", "In our tests the cohesive energies of 22 transition metals missed by 0.4 eV per atom on average, and a compound carries its elements' errors in proportion.", "The states at the Fermi level are averaged over about 0.1 eV.", "A label such as Zn1 counts that element's sites, in the structure's order.", "The formation energy is relative to hcp Hf, ω-Ti (lower in r²SCAN than its usual form) and hcp Zn.", "Our list of phases has no other structure of this formula, so none was compared."], "values": {"formation_energy_eV_per_atom": -0.195, "energy_above_hull_meV_per_atom": 86, "cohesive_energy_eV_per_atom": 3.29, "band_gap_eV": 0.0, "states_at_fermi_level_per_eV_per_atom": 0.35, "unenhanced_sommerfeld_coefficient_mJ_per_K2_per_mol_of_atoms": 0.84, "density_g_per_cm3": 9.5, "volume_Å3_per_atom": 15.99, "magnetic_order": "none", "formation_energy_with_spin_orbit_eV_per_atom": -0.194, "band_gap_with_spin_orbit_eV": 0.0, "states_at_fermi_level_with_spin_orbit_per_eV_per_atom": 0.36, "dimensions_of_bonding": 3, "is_polar": false, "nearest_neighbours_Å": {"Ti–Zn": 2.66, "Zn–Zn": 2.66, "Hf–Zn": 2.82}, "neighbours": {"Hf": "8 Zn (4 at 2.82 and 4 at 2.90 Å), 4 Hf at 3.09 Å and 1 Ti at 3.42 Å [1 more Zn at 3.30 Å]", "Ti": "12 Zn (8 at 2.66 and 4 at 3.09 Å) and 2 Hf at 3.42 Å", "Zn1": "8 Zn at 2.66 Å and 4 Ti at 3.09 Å", "Zn2": "2 Ti at 2.66 Å, 7 Zn (2 at 2.66, 1 at 3.02 and 4 at 3.09 Å) and 4 Hf (2 at 2.82 and 2 at 2.90 Å)"}, "lowest_mixture_of_other_formulas": [{"formula": "HfZn2", "space_group": "Fd-3m", "share_of_atoms": 0.75, "formation_energy_eV_per_atom": -0.288, "structure_is_from": "the Materials Project"}, {"formula": "TiZn", "space_group": "P4/mmm", "share_of_atoms": 0.25, "formation_energy_eV_per_atom": -0.263, "structure_is_by_analogy": true}], "energy_above_that_mixture_meV_per_atom": 86}, "structure": {"cell": {"a": 4.365, "c": 13.426}, "sites": [["Hf", "4e", 0, 0, 0.2544], ["Ti", "2a", 0, 0, 0], ["Zn", "2b", 0, 0, 0.5], ["Zn", "8g", 0, 0.5, 0.1126]], "relaxed_in": "r²SCAN", "before_relaxation": {"source": "a calculated one from the Alexandria database", "space_group": "I4/mmm", "cell": {"a": 4.362, "c": 13.86}, "sites": [["Hf", "4e", 0, 0, 0.2524], ["Ti", "2a", 0, 0, 0], ["Zn", "2b", 0, 0, 0.5], ["Zn", "8g", 0, 0.5, 0.1138]]}}, "notes_on_the_results": {"notes": ["No lower state came from starting with parallel or opposed spins."]}, "run_times": {"relaxation_and_ground_state": ["The learned potential PET-MAD, first guess at the structure, which DFT may not use (8 atoms): 13 s on 4 vCPUs (AMD EPYC).", "r²SCAN single point, 9 runs: from 6 s (8 atoms, 243 k-points, light settings) to 25 s (16 atoms, 128 k-points, spin-polarised, light settings) on 4 vCPUs (AMD EPYC), summing to 1.7 min.", "r²SCAN single point, 2 runs (16 atoms, spin-polarised, light settings): 15 s (128 k-points) and 18 s (144 k-points) on 16 vCPUs (AMD EPYC).", "r²SCAN relaxation (8 atoms, 288 k-points, 6 steps): 17 s on 4 vCPUs (AMD EPYC).", "r²SCAN single point with band energies (8 atoms, 400 k-points, bands at 172 k-points): 13 s on 4 vCPUs (AMD EPYC).", "r²SCAN single point with density of states (8 atoms, 147 k-points, 1,176-point k-mesh for the density of states): 10 s on 4 vCPUs (AMD EPYC).", "r²SCAN+SOC single point with density of states (8 atoms, 147 k-points, 1,176-point k-mesh for the density of states): 15 s on 16 vCPUs (AMD EPYC).", "Together these used 23 vCPU-minutes."]}}